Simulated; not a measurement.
{"formula": "C8H16Mn3N6O16", "space_group": "P-1", "property": "band gap", "method": {"name": "HSE06, without phonons or spin–orbit coupling", "program": "dft", "known_error": "In our tests on eight chalcogenides of divalent manganese, HSE06 missed the measured gap by 0.3 eV on average, and was about 1 eV too narrow in the one oxide."}, "notes": ["The least direct gap is taken within one spin.", "HSE06's band edges were sought on its k-mesh, at points where the ground state's bands lie at or near their edges, and where its own levels pointed to a narrower gap. So a place that symmetry doesn't fix is usually taken from those bands, and is only rough.", "Excitations within a partly filled d shell can absorb light far below this gap.", "Coordinates of k are in the reciprocal axes of the conventional cell.", "The remaining notes are on the crystal's structure and ground state.", "r²SCAN+U+rVV10 can choose the wrong magnetic order, or give one to a crystal that really has none."], "caution": "The crystal's structure or ground state is in some doubt; see the notes after the results.", "structure": {"cell": {"a": 7.115, "b": 7.213, "c": 9.628, "alpha": 80.69, "beta": 88.3, "gamma": 76.74}, "sites": [["Mn", "1a", 0, 0, 0], ["Mn", "2i", 0.2793, 0.64, 0.4083], ["C", "2i", 0.3151, 0.481, 0.7331], ["C", "2i", 0.3644, 0.9017, 0.8253], ["C", "2i", 0.4192, 0.8053, 0.9713], ["C", "2i", 0.4483, 0.3571, 0.8439], ["O", "2i", 0.0275, 0.2639, 0.5932], ["O", "2i", 0.0475, 0.2717, 0.0315], ["O", "2i", 0.1507, 0.5673, 0.7626], ["O", "2i", 0.1957, 0.0068, 0.8103], ["O", "2i", 0.2076, 0.3805, 0.3476], ["O", "2i", 0.3209, 0.9065, 0.4656], ["O", "2i", 0.3878, 0.4887, 0.6099], ["O", "2i", 0.4835, 0.8734, 0.727], ["N", "2i", 0.2882, 0.8323, 0.0735], ["N", "2i", 0.3724, 0.7281, 0.1916], ["N", "2i", 0.4129, 0.3129, 0.9813], ["H", "2i", 0.0339, 0.6496, 0.9062], ["H", "2i", 0.0978, 0.1581, 0.6636], ["H", "2i", 0.1065, 0.2709, 0.5087], ["H", "2i", 0.0808, 0.4058, 0.3014], ["H", "2i", 0.176, 0.3027, 0.0247], ["H", "2i", 0.3034, 0.2962, 0.2963], ["H", "2i", 0.3737, 0.8983, 0.56], ["H", "2i", 0.3986, 0.9716, 0.3979]], "relaxed_in": "r²SCAN+U+rVV10 (U = 1.7 eV on Mn)", "starting_structure": "a measured one from the Crystallography Open Database"}, "values": {"band_gap_eV": 3.7, "gap_type": "indirect", "valence_top_at": "zone-boundary point k = (0, 0.5, 0)", "conduction_bottom_at": "zone-boundary point k = (0.5, 0, −0.5)", "least_direct_gap_eV": 3.78, "least_direct_gap_at": "near k = (0.14, 0.53, 0.3)", "sizes_of_the_largest_moments_within_atomic_spheres_μB": {"Mn": 4.25}}, "ground_state": {"method": "r²SCAN+U+rVV10", "program": "dft", "energy_above_hull_meV_per_atom": 115, "band_gap_eV": 2.49, "magnetic_order": "ferrimagnetic", "kind_of_order_is_decided_in_this_method": false}, "notes_on_the_results": {"notes": ["Both edges belong to the majority spin.", "The remaining notes are on the crystal's structure and ground state.", "The magnetic order is undecided, since the lowest states are too close to rank with confidence.", "The gap depends on the order: in r²SCAN+U+rVV10 and on the same k-points, another state, with opposed spins and no net moment, has a gap that is 0.09 eV wider."]}, "run_times": {"this_property": ["HSE06 single point with band energies (49 atoms, 18 k-points, bands at 7 k-points, spin-polarised): 4.1 min on 16 vCPUs (AMD EPYC)."]}}